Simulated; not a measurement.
{"material": "amorphous Hf₆₃Ta₁₉Y₁₂Si₆ oxide", "nominal_atomic_percent": {"Hf": 20.76, "O": 67.05, "Si": 1.98, "Ta": 6.26, "Y": 3.95}, "how_its_cells_were_made": "The learned potential PET-MAD-S 1.6 cooled 6 melts of about 99 atoms (starting temperature 4200 to 4500 K) at 93 to 99 K/ps, with its pressure corrected to DFT's, to 45% of their starting temperature, and then to 300 K in a few ps. VASP, in r²SCAN+rVV10 without spin, then relaxed each glass's atoms and volume at 0 K. Springs kept the hot anions from pairing. So fast a quench leaves more disorder than a real glass has, and the composition may really crystallise or unmix.", "cell": "Number 2 of 6. One cell's values scatter about the glass's.", "atoms_in_the_cell": {"Hf": 21, "O": 67, "Si": 2, "Ta": 6, "Y": 4}, "structure": {"method": "A learned potential's quench, last relaxed in r²SCAN+rVV10 by our DFT code.", "cubic_cell_side_angstrom": 10.795, "positions_angstrom": {"Hf": [[3.01, 10.24, 1.02], [4.55, 3.73, 4.58], [5.54, 7.96, 6.94], [10.67, 2.0, 2.11], [3.28, 4.91, 7.24], [0.01, 6.0, 6.76], [1.47, 4.61, 4.1], [5.55, 5.89, 9.59], [5.84, 3.17, 7.48], [1.34, 7.64, 3.35], [7.66, 5.62, 5.67], [7.71, 1.68, 0.78], [8.64, 3.58, 9.11], [9.37, 7.04, 10.08], [4.85, 10.32, 9.45], [7.11, 2.16, 3.79], [8.67, 8.57, 7.21], [8.41, 7.98, 3.91], [5.56, 0.26, 6.38], [6.7, 8.65, 0.33], [9.1, 10.48, 9.69]], "O": [[10.7, 1.2, 5.97], [8.31, 3.76, 4.91], [6.35, 1.42, 2.11], [4.04, 2.04, 3.6], [3.91, 6.7, 10.64], [4.0, 0.92, 0.02], [3.37, 4.46, 2.93], [8.47, 1.6, 9.62], [8.71, 2.5, 2.48], [9.9, 5.05, 9.69], [3.68, 0.26, 5.46], [4.31, 6.56, 7.93], [2.31, 4.74, 0.49], [6.83, 4.48, 8.76], [7.87, 2.65, 7.31], [8.19, 8.63, 9.31], [7.19, 6.91, 7.43], [0.25, 4.09, 5.72], [0.04, 3.26, 0.61], [7.79, 3.58, 0.23], [0.86, 5.71, 2.49], [8.53, 1.28, 5.05], [0.28, 0.3, 9.69], [5.57, 6.47, 2.24], [1.49, 8.85, 1.55], [10.22, 8.38, 2.95], [3.09, 5.08, 5.26], [9.53, 10.31, 7.78], [9.78, 8.89, 0.3], [0.9, 2.85, 3.46], [10.32, 0.2, 3.43], [10.11, 7.36, 8.17], [5.15, 4.6, 0.5], [2.11, 2.24, 8.82], [4.33, 9.71, 7.51], [8.2, 6.05, 3.69], [6.65, 7.65, 5.01], [3.01, 9.49, 9.92], [5.97, 2.16, 5.58], [7.33, 8.62, 2.32], [5.8, 4.82, 6.09], [4.91, 9.23, 0.96], [4.18, 8.32, 5.41], [9.18, 9.55, 5.27], [9.41, 0.46, 1.03], [3.2, 7.24, 2.7], [5.46, 1.21, 8.21], [5.6, 8.38, 9.31], [9.46, 6.0, 1.16], [7.2, 6.62, 10.69], [6.94, 10.57, 10.51], [1.92, 7.95, 7.16], [0.88, 6.47, 4.93], [1.58, 9.17, 4.62], [9.09, 4.84, 7.06], [1.22, 0.52, 1.47], [1.56, 5.44, 7.97], [3.63, 10.21, 2.96], [6.83, 9.61, 6.9], [1.77, 10.67, 7.25], [0.68, 6.84, 10.5], [5.81, 10.77, 4.26], [4.38, 4.14, 8.82], [10.3, 2.69, 8.0], [6.2, 3.92, 3.42], [3.92, 3.11, 6.54], [9.22, 7.12, 5.77]], "Si": [[9.78, 0.23, 4.98], [4.26, 0.51, 3.95]], "Ta": [[0.77, 1.18, 8.15], [2.6, 9.34, 6.17], [3.93, 5.73, 1.58], [0.35, 5.15, 0.63], [10.64, 9.82, 1.73], [9.45, 2.89, 6.17]], "Y": [[3.39, 3.01, 10.41], [2.35, 7.48, 9.27], [5.14, 8.4, 3.33], [7.37, 5.15, 1.79]]}}, "density": {"method": "The volume that VASP's r²SCAN+rVV10 gave after the learned potential's quench.", "known_error": "It was 4% from the measured density (root mean square) in 45 oxide glasses and dense films.", "g_per_cm3": 8.34}, "thermal_conductivity": {"method": "Calculated by the harmonic theory of Allen and Feldman, in r²SCAN+rVV10 without spin, by our plane-wave PAW DFT code. That relaxed the cell's atoms again at its volume, to 0.003 eV/Å, and found its force constants by perturbation theory, at 500 eV and Γ. They were interpolated to 4×4×4 wavevectors, with the long-ranged forces of the Born charges. A mode's diffusivity sums its couplings to the others by the heat flux, and we gave that sum's delta function a Gaussian's standard deviation of 1.1 meV, which is four spacings of the lower half of the modes. The modes have Bose–Einstein statistics, and the structure is frozen at every temperature. Anharmonicity, the long free paths of sound waves, any electrons' heat and a film's interfaces are left out.", "known_error": "It usually reads low, and it failed its check on films. For about 55 bulk oxide glasses at room temperature, it gave a median 0.8 of the measured value, and 0.65 to 1.1 for eight in ten. About a quarter of those were measured as diffusivities, which we multiplied by our own heat capacities. For 19 oxide and nitride films the median was 0.8 too, but that range was 0.5 to 1.6, and it predicted the changes between one laboratory's films no better than assuming none. In–Zn and In–Ga–Zn oxides read 0.45 to 0.75, and no oxide of Hf or Zr could be checked. Other temperatures are nearly unchecked, and the cold values can be much lower still, as Si₃N₄'s was at 100 K.", "at_300_k_w_per_m_k": 0.765, "along_x_y_and_z_at_300_k_w_per_m_k": [0.698, 0.749, 0.847], "by_temperature_w_per_m_k": {"100 K": 0.377, "150 K": 0.52, "200 K": 0.628, "250 K": 0.708, "300 K": 0.765, "400 K": 0.836, "500 K": 0.876, "600 K": 0.9}}, "dielectric_response": {"method": "Perturbation theory in r²SCAN+rVV10 by our DFT code, on a shifted 2×2×2 mesh, with the ions' part from the harmonic modes at Γ. One soft mode can dominate that part in a cell.", "known_error": "These weren't themselves checked against measurements. In 356 oxide cells both constants were a median 2% above those of a method in VASP, whose static constant erred by about 25% against measured oxides. That one was 1.6 to 1.8 times too high for five of nine films with much La or Zr, and only 0.4 to 0.6 of the four highest measured constants, those of Nb₂O₅, SrTa₂O₆, LaLuO₃ and a bismuth borate.", "electronic_dielectric_constant": 4.22, "static_dielectric_constant": 17.8, "mean_born_charges_e": {"Hf": 4.9, "O": -2.42, "Si": 3.55, "Ta": 5.95, "Y": 4.07}}, "run_times": ["r²SCAN+rVV10 relaxation, perturbation theory with a field and Allen–Feldman sums in our DFT code (100 atoms): 805 s on 16 vCPUs (AMD EPYC)."]}